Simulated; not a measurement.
{"film": "amorphous In–Ga–Zn oxide (In:Ga:Zn = 1:3:6)", "defect": "one added H", "method": "Plane-wave PAW DFT in VASP 6.6.1, with the potentials In_d, Ga_d_GW, Zn, O and H, at 450 eV, in a periodic amorphous cell of about 72 metal atoms, made self-consistent at the one k-point (¼, ¼, ¼). Each run begins with a rough one in PBEsol, which in a charged cell gives a BRMIX warning, as it starts from neutral atoms. Every run is a single point at a structure that r²SCAN relaxed in our DFT code, in a cell that a learned potential had quenched. A defect's structure is a minimum from a search about one site. It needn't be the lowest there, nor its charge the stable one. The cell has one defect for about 100 O, and a uniform background cancels any charge. Its O are matched to the perfect film's by the least movement, which also names any vacant site, and a distance from the defect is from the nearest of that site and its H. The O K edge is the absorption of X-rays by one O's 1s electron, in the dipole approximation, as the mean of three polarisations. The cell is made self-consistent, without spin, with a whole 1s electron or half of one taken from that O and from the cell, in the meta-GGA r²SCAN or LAK. With that density held, the empty levels are found at four special k-points. A line's energy is its level, plus the cost in total energy of the whole hole in the same functional, plus one constant for each method, which puts crystalline ZnO's highest peak at 537.6 eV, the median of seven published spectra, which span 1.1 eV. Lines are Gaussians, 1 eV wide at half height, and there are no vibrations or excitations of a second electron. Everything is for 528 to 548 eV. The edge is where the cross-section first reaches 0.25 Mb, the mean energy is weighted by it, and a peak is a maximum that stands out by 3% of the highest. An initial-state shift is the depth of r²SCAN's 1s level with no hole, less the mean in the perfect cell. For that, the levels of the half of the atoms that lie furthest from the defect are aligned with the perfect cell's. The O is the hydroxyl's, or at a vacancy the one within 4 Å whose level the vacancy changes most, up or down. It's compared with the O at the same site of the perfect film. A film's spectrum would be the mean over all its O. The initial-state shifts aren't corrected for the charged defect's periodic images or background. In, Ga and Zn count as bonded to O within 2.65, 2.35 and 2.5 Å, and to H within 2.45, 2.2 and 2.25, and H to O within 1.3.", "film's_making": "The film is modelled by 8 cubic, periodic and stoichiometric cells of 154 atoms, with no surface and no hydrogen of their own. A learned potential cooled each from a melt, at 10 K/ps from 1,900 to 700 K, at no pressure. r²SCAN relaxed the cells to zero pressure, though a cube keeps a shear stress of about 1 GPa, and aged them: it put a vacancy (neutral, and +2) or a proton at each O, or a hydride beside each metal atom, relaxed, undid that and relaxed again, and kept any form that was over 0.04 eV lower with no O–O or metal–metal bond. A wider search can still find lower ones. A sputtered or ALD film isn't made so, and its structure may differ.", "known_errors": "At three sites in r²SCAN with a whole hole, a 3×3×3 mesh in place of the four k-points changed the cross-section by 1% on average, and moved the edge and peaks by at most 0.1 eV, though a faint peak can come or go. No larger cell was tried, and no second code has repeated a spectrum.", "lab_check": "Six measured peaks of crystalline β-Ga₂O₃, In₂O₃ and Mg(OH)₂ were compared with our nearest ones. On the scale that we had fixed beforehand, from the highest peaks of ZnO and MgO, r²SCAN's with a whole hole were 1.0 eV off on average, or 30% of the peaks' spacing, which misses our bar of 15%. That matched different peaks of MgO, so after seeing the spectra we set the scale here on ZnO alone. On it the miss is 0.5 eV (15%) with a whole hole in either functional, which is no fresh test. Half a hole does as well on the oxides, but gives no separate first peak in the hydroxide. The heights weren't checked, and we found no measured spectrum of a film like these or of a defect.", "series": "O K edges: added H atoms in amorphous In–Ga–Zn oxide (In:Ga:Zn = 1:3:6)", "cell": {"name": "cell 1, site 139", "atoms_with_no_defect": "In7 Ga21 Zn42 O84", "side_Å": 12.53, "film's_density_g/cm³": 5.44}, "charge": "+1", "hydrogen_is": "a hydroxyl", "atoms_within_4_Å_of_the_defect_or_described_below,_by_their_numbers_in_this_cell,_xyz_in_Å": "H 154: 0.00 0.00 0.00; O 125: -0.68 0.40 -0.63; O 139: 0.97 -0.53 1.16; Ga 16: 0.02 2.28 -0.75; In 6: 0.47 -0.07 -2.53; In 2: -0.72 -0.18 2.54; O 87: 1.49 1.53 -1.59; Zn 61: -2.39 -0.64 -1.16; Zn 51: 0.47 -2.57 1.14; O 106: 1.00 -2.00 -2.13; Ga 9: 2.77 -0.03 1.39; O 115: -2.60 0.22 1.84; O 132: 0.57 3.06 0.80; O 121: -1.30 -2.23 2.18; O 118: -1.69 -0.61 -3.06; O 113: -2.13 2.91 0.63; Ga 18: -0.84 2.99 1.95; O 81: -0.32 1.78 3.28; O 93: -3.13 -2.08 -0.11; O 127: -3.50 0.98 -1.23; O 83: -0.38 -3.88 -0.06; O 96: -0.86 3.26 -1.98; Zn 28: 2.87 2.61 -0.67", "O": "atom 125", "is": "a hydroxyl's O", "neighbours_(and_how_many_O_each_metal_has)": "Ga at 2.01 Å (4 O), Zn at 2.07 Å (4 O), In at 2.27 Å (5 O); H at 1.013 Å", "from_the_defect_Å": 1.01, "in_the_perfect_film": "Ga at 1.87 Å (4 O), Zn at 1.94 Å (4 O), In at 2.12 Å (5 O)", "moved_from_there_Å": 0.24, "initial-state_shift_in_r²SCAN_eV": 1.06, "of_which_the_change_from_the_perfect_film_eV": 1.57, "absorption_in_the_perfect_film": {"cross-section_in_Mb_at_every_0.5_eV_from_528_eV": {"r²SCAN, whole hole": "0.00 0.00 0.00 0.00 0.01 0.03 0.11 0.24 0.41 0.57 0.77 0.93 0.92 0.85 0.82 0.79 0.69 0.57 0.55 0.56 0.57 0.62 0.65 0.61 0.55 0.49 0.47 0.50 0.52 0.52 0.49 0.50 0.52 0.50 0.45 0.38 0.38 0.39 0.37 0.38 0.38", "r²SCAN, half a hole": "0.00 0.00 0.00 0.00 0.02 0.07 0.17 0.30 0.44 0.56 0.68 0.77 0.86 0.91 0.95 1.01 0.91 0.74 0.68 0.67 0.69 0.72 0.72 0.71 0.66 0.58 0.58 0.64 0.65 0.61 0.60 0.61 0.62 0.60 0.52 0.48 0.48 0.44 0.43 0.45 0.42", "LAK, whole hole": "0.00 0.00 0.00 0.00 0.01 0.04 0.12 0.25 0.42 0.59 0.78 0.91 0.90 0.84 0.80 0.76 0.64 0.54 0.54 0.55 0.55 0.59 0.61 0.58 0.54 0.48 0.46 0.48 0.51 0.52 0.50 0.51 0.53 0.49 0.42 0.36 0.37 0.38 0.37 0.38 0.37"}, "peaks_in_eV_(and_Mb)": {"r²SCAN, whole hole": "533.7 (0.95), 538.9 (0.65), 542.1 (0.52), 544.1 (0.52)", "r²SCAN, half a hole": "535.5 (1.01), 538.8 (0.73), 541.8 (0.66)", "LAK, whole hole": "533.7 (0.92), 538.9 (0.61), 543.9 (0.53)"}, "edge_eV": {"r²SCAN, whole hole": 531.52, "r²SCAN, half a hole": 531.32, "LAK, whole hole": 531.5}, "mean_energy_eV": {"r²SCAN, whole hole": 538.75, "r²SCAN, half a hole": 538.98, "LAK, whole hole": 538.73}}, "absorption_with_the_defect": {"cross-section_in_Mb_at_every_0.5_eV_from_528_eV": {"r²SCAN, whole hole": "0.00 0.00 0.00 0.00 0.00 0.00 0.00 0.00 0.01 0.03 0.10 0.26 0.47 0.69 0.92 0.95 0.78 0.72 0.73 0.76 0.88 1.27 1.57 1.26 0.90 0.80 0.78 0.68 0.57 0.53 0.52 0.50 0.48 0.43 0.38 0.38 0.38 0.38 0.36 0.34 0.34", "r²SCAN, half a hole": "0.00 0.00 0.00 0.00 0.00 0.00 0.00 0.00 0.02 0.06 0.16 0.30 0.42 0.56 0.72 0.81 0.81 0.79 0.83 0.80 0.67 0.73 0.98 1.16 1.18 1.23 1.21 1.00 0.86 0.87 0.87 0.83 0.72 0.58 0.53 0.51 0.49 0.46 0.43 0.42 0.41", "LAK, whole hole": "0.00 0.00 0.00 0.00 0.00 0.00 0.00 0.00 0.01 0.03 0.09 0.23 0.44 0.67 0.90 0.96 0.81 0.72 0.72 0.75 0.88 1.26 1.52 1.21 0.87 0.75 0.75 0.68 0.57 0.53 0.51 0.49 0.47 0.43 0.38 0.38 0.39 0.38 0.35 0.33 0.33"}, "peaks_in_eV_(and_Mb)": {"r²SCAN, whole hole": "535.3 (0.98), 539.0 (1.57)", "r²SCAN, half a hole": "537.2 (0.84), 540.7 (1.24)", "LAK, whole hole": "535.3 (0.97), 538.9 (1.53)"}, "edge_eV": {"r²SCAN, whole hole": 533.48, "r²SCAN, half a hole": 533.32, "LAK, whole hole": 533.55}, "mean_energy_eV": {"r²SCAN, whole hole": 539.67, "r²SCAN, half a hole": 540.3, "LAK, whole hole": 539.69}}, "change_from_the_perfect_film_eV": {"edge": {"r²SCAN, whole hole": 1.96, "r²SCAN, half a hole": 2.01, "LAK, whole hole": 2.05}, "mean energy": {"r²SCAN, whole hole": 0.91, "r²SCAN, half a hole": 1.32, "LAK, whole hole": 0.96}}, "run_times": ["r²SCAN ground state, with core levels and field gradients, in VASP, 2 runs (154 to 155 atoms): 414 to 651 s each on 16 vCPUs (Intel Xeon).", "r²SCAN single point with a core hole, and its absorption at that density, in VASP, 2 runs (154 to 155 atoms): 1,183 to 1,692 s each on 16 vCPUs (Intel Xeon).", "r²SCAN single point with half a core hole, and its absorption at that density, in VASP, 2 runs (154 to 155 atoms): 1,181 to 1,428 s each on 16 vCPUs (AMD EPYC, Intel Xeon).", "LAK single point with a core hole, and its absorption at that density, in VASP, 2 runs (154 to 155 atoms): 1,454 to 1,676 s each on 16 vCPUs (AMD EPYC).", "LAK ground state, with core levels and field gradients, in VASP, 2 runs (154 to 155 atoms): 642 to 978 s each on 16 vCPUs (AMD EPYC, Intel Xeon)."]}